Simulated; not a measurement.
{"step": "MoO(CH2CHCH2)* → MoO* + CH2CHCH2*", "face": "Mo(111)", "about": "Part of a network of reactions for the thermal atomic layer deposition of Mo on itself. The slab was cut from the crystal at rev-vdW-DF2's lattice (a = 3.149 Å), and is 9.7 Å thick, with its lowest 50% of atoms held. In rev-vdW-DF2 its surface energy is 8% above that of the lowest face that was tried, (110). In rev-vdW-DF2's tests of this slab with Cl, CO and an adatom, a finer k-mesh than the energies' moved an energy of adsorption by up to 0.03 eV (1.5%), a wider cell (where the site was the same) by 0.010 eV (0.6%), and more held layers by 0.06 eV (3.7%), where the percentages are of those energies' mean size.", "method": "Plane-wave PAW DFT in our DFT code. rev-vdW-DF2 made the structures and vibrations, from starts that learned potentials proposed, and r²SCAN+rVV10, optB88-vdW and RPBE are single points on those structures. optB88-vdW is close kin to rev-vdW-DF2, so their agreement shows little, and RPBE has no dispersion, so it binds large fragments too weakly. A star marks what is adsorbed. Each fragment is alone in its cell on a clean face, where a film that grows is crowded and rough. Energies are electronic, with no zero-point energy unless they say so. The slab is Mo84, with its lowest 42 atoms held, in a cell of 1.20 nm² by 25 Å, with a dipole correction. Its k-mesh is 2×2 shifted for structures and 3×3 shifted for energies, which are extrapolated from a Gaussian smearing of 0.2 eV. Each energy had a search for lower electronic states. rev-vdW-DF2's also tested for a magnet, and the other methods have spin only where it found one. Wavenumbers are with the slab held still, so by the reduced mass the stretch of a bond to one of its atoms is too low, by up to about half where that atom is much the lighter. Reactants and products are each at their lowest found, and apart, from runs that aren't among those timed here. Atoms count as bonded within 1.22 times the sum of their covalent radii plus 0.1 Å, and hollows of different stacking aren't told apart.", "search": "The learned potential PET-MAD began 32 scans, and refined the lowest, which it also tried at 24 other places. Another learned potential climbed from 32 copies of the lowest tops. DFT tried 2 of the lowest paths, and a lower one may exist. Moves between sites and conformers are taken to be faster than the step. One calculator jumped between all these structures, which is the likely cause of any warning on its trajectory's energy.", "known_errors": ["Against 15 barriers of small molecules on Ru, Rh, Ir and NiAl, derived from measurements (three are those of functionals that match molecular beams, one of them RPBE), the mean absolute error was 0.41 eV (46% of the mean size) in rev-vdW-DF2, 0.50 (55%) in r²SCAN+rVV10, 0.35 (39%) in optB88-vdW and 0.16 (18%) in RPBE. On average rev-vdW-DF2 put the 7 from the gas 0.56 eV (77%) too low, the 5 splittings on the surface 0.29 eV (31%) too low and the 3 recombinations 0.28 eV (22%) too high. In rev-vdW-DF2, 29 differences between them of over 0.2 eV (0.87 on average) were 58% off, and 86% had the right sign. So rev-vdW-DF2 missed our pass mark (0.2 eV and 25%, with differences under 50% off and 85% right in sign). RPBE met it. Trends between faces are barely tested. No measured case had a halogen, a precursor or a large ligand, or was on Mo or a silicide.", "In all 26 whole reactions that were checked against tabulated enthalpies (of metal halides, carbonyls and RuO₄), all four methods put the way from the gaseous precursor to the film too far uphill, by a mean 1.6 to 1.9 eV a molecule (47% to 57% of the mean size). Their spread doesn't show this error, and how it's shared among the steps is unknown.", "A random 162 steps were searched again on PET-MAD alone, about three times as hard and from another seed. In rev-vdW-DF2 its top was over 0.1 eV lower (about 14% of a typical barrier) in 24, and that much higher in 11. Only 10 of the lower ones were converged saddles that lead to the products, and those were at most 0.5 eV lower.", "As a test of the program alone, VASP made r²SCAN+rVV10 single points on the same structures for 1099 steps of smaller fragments without spin. Its barriers differed from our DFT code's by a mean 0.004 eV (0.6% of their mean size), and by at most 0.03."], "outcome": "The top is a saddle that was converged on DFT's forces, with a negative curvature along its mode. DFT relaxations from its two sides gave the structures before and after it. Those could stop at 0.05 eV/Å, so either may be a shelf and no true minimum. It's the highest point of a path of several stages, not all of which DFT followed. The reactants are still whole on both sides of this saddle, so it only changes how they're bound. A further search went on from there towards the products, and its top lies 0.03 eV lower in rev-vdW-DF2.", "top_above_the_reactants_eV": {"rev-vdW-DF2": 0.59, "r²SCAN+rVV10": 0.69, "optB88-vdW": 0.53, "RPBE": 0.47, "range": "0.22 eV, 39% of their mean size (0.16 eV without RPBE)"}, "reaction_energy_eV": {"rev-vdW-DF2": 0.24, "r²SCAN+rVV10": 0.32, "optB88-vdW": 0.13, "RPBE": -0.02, "range": "0.34 eV, 192% of their mean size (0.19 eV without RPBE)", "signs": "too near zero to tell"}, "rates": {"about": "By transition-state theory, at kT/h over the highest in free energy of the top and the two sides, with no tunnelling, diffusion or count of equivalent paths. Where two fragments meet, a constant is per site, and is to be multiplied by both coverages. The adsorbate's atoms vibrate harmonically on a rigid slab, with imaginary modes and those under 50 cm⁻¹ raised to that, which understates the entropy of what is loosely bound.", "°C": [200, 300, 400], "forward": {"rev-vdW-DF2_zero_point_change_to_the_top_eV": -0.04, "rev-vdW-DF2_prefactor_over_the_top_at_300_°C_per_s": "3.1e+13", "log10_rate_constant_per_s": {"rev-vdW-DF2": [7.6, 8.7, 9.5], "r²SCAN+rVV10": [6.5, 7.8, 8.7], "optB88-vdW": [8.2, 9.2, 9.9], "RPBE": [8.8, 9.7, 10.4], "range": [2.3, 1.9, 1.7], "range_without_RPBE": [1.7, 1.4, 1.2]}}, "backward": {"rev-vdW-DF2_zero_point_change_to_the_top_eV": -0.07, "rev-vdW-DF2_prefactor_over_the_top_at_300_°C_per_s": "2.6e+12", "log10_rate_constant_per_s": {"rev-vdW-DF2": [9.4, 9.9, 10.3], "r²SCAN+rVV10": [9.1, 9.7, 10.1], "optB88-vdW": [8.8, 9.4, 9.9], "RPBE": [7.9, 8.7, 9.3], "range": [1.5, 1.2, 1.0], "range_without_RPBE": [0.6, 0.5, 0.4]}}}, "in_rev-vdW-DF2": {"apart": {"MoO(CH2CHCH2)*": "Mo to 7 Mo; C to 2 Mo; H to 1 Mo (×2); C to 1 Mo; O to 2 Mo", "MoO*": "Mo to 7 Mo; O to 1 Mo", "CH2CHCH2*": "C to 1 Mo; C to 2 Mo (×2)"}, "along_the_path": {"before": {"eV_against_the_top_on_the_structures_mesh": -0.18, "parting_Mo1–C5_Å": 2.24, "bonded": "Mo to 7 Mo; C to 2 Mo; H to 1 Mo; C to 1 Mo (×2); O to 1 Mo"}, "top": {"eV_against_the_top_on_the_structures_mesh": 0.0, "parting_Mo1–C5_Å": 2.28, "bonded": "Mo to 7 Mo; C to 2 Mo; C to 1 Mo (×2); O to 1 Mo"}, "after": {"eV_against_the_top_on_the_structures_mesh": -0.43, "parting_Mo1–C5_Å": 2.46, "bonded": "Mo to 7 Mo; C to 2 Mo (×2); C to 1 Mo; O to 1 Mo"}}, "at_the_top": {"bonds_to_the_slab_Å": {"Mo1–Mo(s)": [2.56, 2.71, 2.73, 2.73, 3.05, 3.09, 3.15], "C2–Mo(s)": [2.36, 2.59], "C5–Mo(s)": [2.42], "C7–Mo(s)": [2.21], "O10–Mo(s)": [1.96]}, "own_bonds_Å": {"Mo1–C2": 2.62, "Mo1–C5": 2.28, "C2–C5": 1.5, "C5–C7": 1.46, "Mo1–O10": 1.9}, "bader_charge_e": -1.25, "bader_charges_e": {"Mo1": 0.67, "C2": -0.39, "C5": -0.3, "C7": -0.26, "O10": -1.01}, "work_function_eV": {"clean": 4.27, "with_it": 4.2}, "d_band_centre_of_the_bonded_atoms_when_clean_eV": -0.17, "largest_move_of_a_slab_atom_Å": 0.18, "wavenumbers_cm-1": "264i 106 120 135 169 171 216 302 337 367 386 402 438 557 623 715 831 861 922 963 1075 1135 1245 1283 1384 2580 2806 2884 2965 3043", "structure_Å": "Mo1 0.00 0.00 1.01; C2 -2.38 0.89 1.65; H3 -3.50 0.97 1.70; H4 -2.04 1.74 2.28; C5 -1.94 -0.47 2.11; H6 -1.20 -0.50 2.95; C7 -2.84 -1.62 2.07; H8 -2.60 -2.43 2.77; H9 -3.92 -1.41 2.00; O10 1.68 -0.18 1.87; Mo(s) -0.03 0.00 -1.55; Mo(s) 0.80 -2.40 -0.69; Mo(s) 1.63 1.99 -0.71; Mo(s) -2.61 0.53 -0.67; Mo(s) -1.76 -1.91 0.18; Mo(s) 2.55 -0.44 0.13; Mo(s) -0.93 2.38 0.11"}}, "run_times": ["a search for a fragment's poses with the learned potential PET-MAD (94 atoms): 837 s on 16 vCPUs (AMD EPYC).", "a search for a step's saddles with the learned potential PET-MAD, 2 runs (94 atoms): 612 to 2,644 s each on 16 vCPUs (AMD EPYC, Intel Xeon).", "rev-vdW-DF2 search for a saddle and its ends in our DFT code, with the learned potential PET-MAD choosing the steps, 3 runs (94 atoms): 1,174 to 1,913 s each on 16 vCPUs (AMD EPYC, Intel Xeon).", "rev-vdW-DF2 relaxation of a slab in our DFT code (84 atoms): 71 s on 16 vCPUs (Intel Xeon).", "rev-vdW-DF2 single point on a slab in our DFT code, with a search for lower electronic states, 3 runs (84 to 94 atoms): 55 to 929 s each on 16 vCPUs (AMD EPYC, Intel Xeon).", "r²SCAN+rVV10 single point on a slab in our DFT code, with a search for lower electronic states, 2 runs (84 to 94 atoms): 183 to 482 s each on 16 vCPUs (AMD EPYC, Intel Xeon).", "optB88-vdW single point on a slab in our DFT code, with a search for lower electronic states, 2 runs (84 to 94 atoms): 76 to 81 s each on 16 vCPUs (AMD EPYC, Intel Xeon).", "RPBE single point on a slab in our DFT code, with a search for lower electronic states, 2 runs (84 to 94 atoms): 168 to 212 s each on 16 vCPUs (Intel Xeon).", "searches for saddles and their ends with a learned potential, and not DFT (94 atoms): 59 s on one shared H100.", "rev-vdW-DF2 force constants of an adsorbate by finite differences in our DFT code, 2 runs (94 atoms): 940 to 1,125 s each on 16 vCPUs (AMD EPYC, Intel Xeon)."]}